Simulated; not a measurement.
{"formula": "YMn6Ga6", "space_group": "Imm2", "property": "orbital make-up of the electronic states", "method": {"name": "r²SCAN, with Löwdin's projections of the states", "program": "our DFT code", "known_error": "In our tests on 61 crystals, our DFT code and VASP agreed within 0.05 eV on a centre and 1 point on a share nine times in ten, but another choice of orbitals often changes a share by 10 to 60% of itself, and typically moves a centre by 0.1 eV, or by 0.3 for an early metal's d and 0.7 for a metal's p."}, "notes": ["Our DFT code projects the states on free atoms' orbitals, made orthogonal by Löwdin's method, and our own script averages over energy, so counts and shares are approximate.", "A shell's centre is the mean energy of the middle 80% of its filled states, over all its element's atoms, and its marks are the means around their 10% and 90% points. Its count includes its share of the bonds, so a formally empty shell has one too.", "Energies are from the Fermi level, and states are counted down to −12 eV, or −17 for Y 4d, Ga 4s and Ga 4p. A shell may have gaps between its marks, so its centre is a mean and needn't be a level. Weight in a distant band can pull a mark far out, and the centre too.", "Densities of states are of both spins, and are converged to about 5%, except beside narrow peaks and in dips. Those at the Fermi level are averaged over about 0.1 eV, so beside a steep edge they take in its tail.", "The rest of the states lies in shells that aren't named, such as most elements' outer s, or in no orbital, as between the atoms. Most metals' empty p shells aren't projected on, so their neighbours' counts and shares take in part of that weight.", "The d shell of Y is wide enough to take in part of the neighbours' states, so its weight in the filled states and at the Fermi level can be too high.", "The remaining notes are on the crystal's structure and ground state.", "r²SCAN can give a metal moments that are too large, or that the real one lacks, and can choose the wrong order.", "r²SCAN's large moments on Mn made several metals' volumes over 5% too large in our tests."], "values": {"filled_shells": {"Y 4d": {"electrons_per_atom": 2.3, "centre_eV": -2.65, "lower_mark_eV": -6.7, "upper_mark_eV": -0.5}, "Mn 3d": {"electrons_per_atom": 5.6, "centre_eV": -2.87, "lower_mark_eV": -4.3, "upper_mark_eV": -0.8}, "Ga 4s": {"electrons_per_atom": 1.2, "centre_eV": -6.51, "lower_mark_eV": -9.5, "upper_mark_eV": -2.2}, "Ga 4p": {"electrons_per_atom": 2.4, "centre_eV": -3.22, "lower_mark_eV": -7.5, "upper_mark_eV": -0.7}}, "states_at_the_fermi_level_per_eV_per_atom": 0.49, "mean_states_per_eV_per_atom_in_ranges_from_the_fermi_level": {"−1.5 to 0 eV": 0.58, "−0.3 to 0 eV": 0.56, "0 to 0.3 eV": 0.42, "0 to 1.5 eV": 0.7}, "shares_at_the_fermi_level_percent": {"Mn 3d": 60, "Ga 4p": 24, "Y 4d": 8, "Ga 4s": 3, "the rest": 6}, "states_at_the_fermi_level_per_eV_per_atom_of_its_element": {"Y 4d": 0.5, "Mn 3d": 0.64, "Ga 4s": 0.034, "Ga 4p": 0.25}}, "structure": {"cell": {"a": 8.569, "b": 9.067, "c": 5.27}, "sites": [["Y", "2a", 0, 0, 0], ["Mn", "4c", 0.2437, 0, 0.4972], ["Mn", "8e", 0.2451, 0.2544, 0.7646], ["Ga", "4c", 0.3454, 0, 0.9799], ["Ga", "4d", 0, 0.1733, 0.5062], ["Ga", "4d", 0, 0.3471, 0.0395]], "relaxed_in": "r²SCAN", "starting_structure": "a calculated one from the Alexandria database"}, "ground_state": {"method": "r²SCAN", "program": "our DFT code", "energy_above_hull_meV_per_atom": 33, "magnetic_order": "antiferromagnetic"}, "notes_on_the_results": {"notes": ["Within 1.5 eV of the Fermi level the density of states, per eV and atom and averaged over about 0.1 eV, is highest (0.98) at +1.00 eV. Within 1.5 eV of the Fermi level it is lowest (0.40) at +0.20 eV.", "The remaining notes are on the crystal's structure and ground state.", "The crystal's relaxation began in space group Immm with 13 atoms in the primitive cell, and didn't keep that symmetry."]}, "run_times": {"this_property": ["Our DFT code, r²SCAN single point with density of states (26 atoms, 112 k-points, 832-point k-mesh for the density of states, spin-polarised): 23 min on 16 vCPUs (Intel Xeon)."]}}